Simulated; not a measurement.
{"formula": "HgCrMoF6", "space_group": "P-31c", "property": "magnetocrystalline anisotropy and orbital moments", "method": {"name": "r²SCAN with spin–orbit coupling, in the projected form, by second variation", "program": "dft", "known_error": "On insulators with first-row d³ or high-spin d⁵ ions in our tests, it missed the measured anisotropy by up to 0.35 meV per magnetic atom. On eight of those in the DFT code, second variation missed by up to 0.13 meV, which was half of that crystal's measured value, and gave the wrong sign for one with a tiny anisotropy. r²SCAN has no unique form for spins that can tilt. On 60 random magnets with small cells, in the DFT code but with older PAW data and coarser k-meshes, the spin–orbit part in its multicollinear form, which we trust less, differed from the projected form's by a median of 21%, and had the other sign for 6. In the projected form, second variation came within 10% of self-consistent runs for 56 of the 58 of those that had both."}, "notes": ["These values belong to the calculated collinear order, which may well not be the real one, and another order would have others.", "The anisotropy field is 2K/M, the magnetic hardness is √(K/μ₀M²), and the bound on the energy product is for a coercivity as large as that field.", "With so heavy an element, second variation can be a third off a self-consistent result.", "With 4d and 5d ions we have set three insulators against measurements, whose sizes are uncertain by a factor of two or three. For SrRu₂O₆ and NaOsO₃ r²SCAN gave the measured easy axis, but a smaller size, by up to about five times, or fifteen with canting left out. For (NH₄)₂ReF₆, with rubidium standing in for its ammonium, it gave about twice the size that a powder's susceptibility suggests, and the other sign.", "The anisotropy is for 0 K, and includes the dipolar energy. We haven't tested the orbital moments against measurements.", "The remaining notes are on the crystal's structure and ground state.", "The gap in r²SCAN+U may be too narrow, but a U on Mo or W can also open a gap in a crystal that is really a metal.", "r²SCAN+U can choose the wrong magnetic order, or give one to a crystal that really has none."], "caution": "The crystal's structure or ground state is in some doubt; see the notes after the results.", "structure": {"cell": {"a": 5.387, "c": 15.636}, "sites": [["Hg", "2b", 0, 0, 0], ["Cr", "2c", "1/3", "2/3", 0.25], ["Mo", "2d", "2/3", "1/3", 0.25], ["F", "12i", 0.0212, 0.3735, 0.185]], "relaxed_in": "r²SCAN+U (U = 1 eV on Cr and 2.7 eV on Mo)", "starting_structure": "a calculated one from the Alexandria database"}, "values": {"anisotropy_constant_MJ_per_m3": 0.98, "anisotropy_energy_meV_per_magnetic_atom": 0.6, "easy_axis": "c", "direction_is_clear_of_the_known_error": true, "anisotropy_field_T": 6.9, "magnetic_hardness_parameter": 3.11, "bound_on_the_energy_product_kJ_per_m3": 25, "spin_magnetisation_T": 0.36, "orbital_moments_μB": {"spins along c": {"Cr": -0.026, "Mo": -0.08}, "spins along [1 −1 0]": {"Cr": -0.024, "Mo": -0.066}}}, "ground_state": {"method": "r²SCAN+U", "program": "dft", "energy_above_hull_meV_per_atom": 147, "magnetic_order": "ferromagnetic", "kind_of_order_is_decided_in_this_method": false}, "notes_on_the_results": {"notes": ["Spin–orbit coupling is added to the collinear state by second variation. In r²SCAN the spin moments within atomic spheres are Cr 2.43, Mo 1.75, F 0.05 μB. This calculation leaves out the U, so its moments and gap differ from the ground state's. The magnetic atoms are taken to be those of Cr and Mo. Without spin–orbit coupling, and on a rough k-mesh, the gap is about 2.2 eV.", "The easy axis is c. Spins at right angles to it, along [1 −1 0], cost 0.60 meV per magnetic atom more, so K = 0.98 MJ/m³.", "In meV per magnetic atom, the energy along [1 −1 0] less that along c is made of +0.65 from spin–orbit coupling in second variation and −0.05 from the dipolar fields between the atoms (without a sample's shape). Half the change in each element's spin–orbit energy is Hg +0.00, Cr +0.04, Mo +0.60, F +0.01. That splits what two elements cause together equally between them, and would add up to the first part if second order were exact.", "Orbital moments are means over a site's atoms, projected on orthogonalised (Löwdin) atomic orbitals, in second variation, and positive where parallel to the atom's spin.", "The dipolar part is summed over the spin density of the run without spin–orbit coupling. It leaves out each atom's field on itself, taking an atom to be all the points that lie nearest to it. With touching spheres as the atoms, it would be −0.04 meV per magnetic atom, in place of −0.05.", "In its projected form, r²SCAN sees the spin density only along the direction that is being tested, so a tilt of the spins away from that direction has no exchange field.", "The finest k-mesh has 384 points, with a smearing of 0.05 eV. The directions are compared by their free energies at that smearing. The PAW data and the cutoff, of 627 eV, are the defaults of the DFT code.", "The remaining notes are on the crystal's structure and ground state.", "The magnetic order is undecided, since the lowest states are too close to rank with confidence."]}, "run_times": {"this_property": ["r²SCAN single point (18 atoms, 48 k-points, spin-polarised): 53 s on 4 vCPUs (Intel Xeon).", "NumPy and SciPy, dipolar sum over the spin density: 38 s on 4 vCPUs (Intel Xeon).", "r²SCAN single point with force-theorem magnetic anisotropy, continued from the converged state (18 atoms, 48 k-points, 384-point k-mesh for the non-self-consistent bands, spin-polarised): 3.9 min on 4 vCPUs (Intel Xeon).", "Together these used 22 vCPU-minutes."]}}